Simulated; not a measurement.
{"formula": "LaPdAl3", "space_group": "Pnma", "property": "orbital make-up of the electronic states", "method": {"name": "r²SCAN, with Löwdin's projections of the states", "program": "our DFT code", "known_error": "In our tests on 61 crystals, our DFT code and VASP agreed within 0.05 eV on a centre and 1 point on a share nine times in ten, but another choice of orbitals often changes a share by 10 to 60% of itself, and typically moves a centre by 0.1 eV, or by 0.3 for an early metal's d and 0.7 for a metal's p."}, "notes": ["Our DFT code projects the states on free atoms' orbitals, made orthogonal by Löwdin's method, and our own script averages over energy, so counts and shares are approximate.", "A shell's centre is the mean energy of the middle 80% of its filled states, over all its element's atoms, and its marks are the means around their 10% and 90% points. Its count includes its share of the bonds, so a formally empty shell has one too.", "Energies are from the Fermi level, and states are counted down to −12 eV, or −17 for La 5d and Al 3p. A shell may have gaps between its marks, so its centre is a mean and needn't be a level. Weight in a distant band can pull a mark far out, and the centre too.", "Densities of states are of both spins, and are converged to about 5%, except beside narrow peaks and in dips. Those at the Fermi level are averaged over about 0.1 eV, so beside a steep edge they take in its tail.", "The rest of the states lies in shells that aren't named, such as most elements' outer s, or in no orbital, as between the atoms. Most metals' empty p shells aren't projected on, so their neighbours' counts and shares take in part of that weight.", "The d shell of La is wide enough to take in part of the neighbours' states, so its weight in the filled states and at the Fermi level can be too high.", "The f shell of La is empty in the free atom, so its count is mixed in from other states, and its weight in the filled states and at the Fermi level depends much on the projection."], "values": {"filled_shells": {"La 5d": {"electrons_per_atom": 2.4, "centre_eV": -1.88, "lower_mark_eV": -5.7, "upper_mark_eV": -0.2}, "La 4f": {"electrons_per_atom": 0.1, "centre_eV": -1.42, "lower_mark_eV": -4.6, "upper_mark_eV": -0.2}, "Pd 4d": {"electrons_per_atom": 9.3, "centre_eV": -4.2, "lower_mark_eV": -5.4, "upper_mark_eV": -2.5}, "Al 3p": {"electrons_per_atom": 2.1, "centre_eV": -2.91, "lower_mark_eV": -7.0, "upper_mark_eV": -0.5}}, "states_at_the_fermi_level_per_eV_per_atom": 0.37, "mean_states_per_eV_per_atom_in_ranges_from_the_fermi_level": {"−1.5 to 0 eV": 0.57, "−0.3 to 0 eV": 0.57, "0 to 0.3 eV": 0.35, "0 to 1.5 eV": 0.35}, "shares_at_the_fermi_level_percent": {"Al 3p": 40, "La 5d": 38, "Pd 4d": 8, "La 4f": 4, "the rest": 10}, "states_at_the_fermi_level_per_eV_per_atom_of_its_element": {"La 5d": 0.72, "La 4f": 0.066, "Pd 4d": 0.15, "Al 3p": 0.25}}, "structure": {"cell": {"a": 8.466, "b": 4.294, "c": 11.108}, "sites": [["La", "4c", 0.1825, 0.25, 0.0132], ["Pd", "4c", 0.0989, 0.25, 0.3557], ["Al", "4c", 0.0591, 0.25, 0.5871], ["Al", "4c", 0.3588, 0.25, 0.7226], ["Al", "4c", 0.3788, 0.25, 0.2853]], "relaxed_in": "r²SCAN", "starting_structure": "a guess, made by putting other elements into a known structure and scaling its cell"}, "ground_state": {"method": "r²SCAN", "program": "our DFT code", "energy_above_hull_meV_per_atom": 47, "magnetic_order": "none"}, "notes_on_the_results": {"notes": ["Within 1.5 eV of the Fermi level the density of states, per eV and atom and averaged over about 0.1 eV, is highest (0.70) at −0.25 eV. It stays above half of that from −2.33 to +0.13 eV, which reaches beyond those 1.5 eV. Within 1.5 eV of the Fermi level it is lowest (0.28) at +1.00 eV.", "The remaining notes are on the crystal's structure and ground state.", "The crystal lies 47 meV per atom above another structure of this formula, one from Alexandria in space group I4mm."]}, "run_times": {"this_property": ["Our DFT code, r²SCAN single point with density of states (20 atoms, 160 k-points, 720-point k-mesh for the density of states): 76 s on 16 vCPUs (Intel Xeon)."]}}